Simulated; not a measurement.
{"formula": "Cu6Zn3Sn3Se4S8", "space_group": "Cm", "property": "point defect", "of": {"defect": "Sb on Sn's site", "site": ["Sn", "2a", 0.0023, 0, 0.5086]}, "method": {"name": "HSE06 supercell at one k-point, with the atoms held where r²SCAN left them after a search in PBEsol, and corrected for its size", "program": "VASP 6.6.1, with our DFT code for the band gap and the permittivities, our DFT code for the step to the valence-band top, and pydefect 0.10.1 for the correction", "known_error": "Twenty donors' levels were 0.13 eV from measured ones on average, but the eight deeper than 0.1 eV were 0.3 off and the worst 1.2. Any check of this hybrid's levels against measurement, here or in the notes, used r²SCAN's step from the supercell's highest filled level to the valence-band top. None was repeated with the hybrid's own step, which is used here. That step is calculated in our DFT code, and is taken to be the same in VASP."}, "notes": ["Charges from +1 to −1 were calculated, in a supercell of 96 atoms whose images lie 11.0 Å apart. There, at one mean-value k-point, away from Γ, VASP relaxed twelve defect structures with PBEsol, and then, with r²SCAN, the best at each charge that the defect held. A relaxation stops, often at its first step in the second functional, once it is predicted to gain under 4 meV more in the first or 8 meV in the second, and that gain is counted. One that runs out of steps may have up to 50 meV left. The size correction (after Kumagai and Oba) uses a static permittivity of 10.9 to 12.0 by axis, from our DFT code's perturbation theory with r²SCAN. That functional gives this crystal a direct gap of only 0.19 eV, so the permittivity is a rough one, from a coarse k-mesh that avoids the points of high symmetry. Of three sites it is on the one that is lowest at a charge of +1, by 0.03 and 0.04 eV in PBEsol. Its other charges were started only there, and on another site its levels may differ.", "Only the nearest neighbours are listed, so longer bonds may be left out.", "The remaining notes are on the crystal's structure and ground state.", "r²SCAN puts Cu's and Ag's filled d levels too high, so such a compound's gap is typically 0.6 to 1.1 eV too narrow, and can close."], "caution": "Some of these results are doubtful; see the notes after them.", "values": {"host_band_gap_eV": 0.93, "stable_charges": [1, 0], "transition_levels": [{"charges": "+1/0", "above_valence_band_eV": 0.45, "below_conduction_band_eV": 0.47}]}, "structure": {"cell": {"a": 7.799, "b": 7.742, "c": 17.033, "beta": 103.3}, "sites": [["Cu", "4b", 0, 0.2345, 0], ["Cu", "4b", 0.1628, 0.2498, 0.3289], ["Cu", "4b", 0.3354, 0.2361, 0.6698], ["Zn", "2a", 0.1785, 0, 0.8422], ["Zn", "2a", 0.507, 0, 0.5133], ["Zn", "2a", 0.8412, 0, 0.1723], ["Sn", "2a", 0.0023, 0, 0.5086], ["Sn", "2a", 0.3323, 0, 0.1702], ["Sn", "2a", 0.6662, 0, 0.8401], ["Se", "2a", 0.2189, 0, 0.4168], ["Se", "2a", 0.5495, 0, 0.0791], ["Se", "2a", 0.695, 0, 0.4161], ["Se", "2a", 0.8852, 0, 0.7499], ["S", "2a", 0.0335, 0, 0.084], ["S", "2a", 0.3686, 0, 0.7529], ["S", "4b", 0.0493, 0.2551, 0.5973], ["S", "4b", 0.2141, 0.2437, 0.9275], ["S", "4b", 0.3772, 0.2565, 0.2578]], "relaxed_in": "r²SCAN", "starting_structure": "a calculated one from the Materials Project"}, "ground_state": {"method": "r²SCAN", "program": "our DFT code", "energy_above_hull_meV_per_atom": 18, "magnetic_order": "none"}, "notes_on_the_results": {"notes": ["VASP then ran HSE06 on three of the defect's structures and on the perfect cell, with the atoms held. Those are the states that were stable in r²SCAN or might become so, and the hybrid hasn't tested any other charge. The valence-band top is the perfect cell's highest level, moved by HSE06's own step from its k-point to the true top, and the gap of 0.9 eV is HSE06's by our DFT code. These values leave out spin–orbit coupling, which hardly changes the ground state's gap. The step from the perfect cell's highest filled level to the valence-band top is 0.17 eV, by two HSE06 runs in our DFT code on r²SCAN's structures: the perfect supercell at its one k-point, and the crystal's own cell on a k-mesh. Having only one k-point shifts that level, usually downwards through the exact exchange, and counting the step from it cancels that error.", "As the Fermi level rises through the gap, the defect's charge goes from +1 to 0. (+1/0) lies 0.45 eV above the valence-band top and 0.47 eV below the conduction-band bottom. No negative state was found to be stable in the gap (though the crossing (0/−1) lies only 0.01 eV inside the conduction band).", "Counting from the valence-band top, the study from r²SCAN's energies, in the same gap, has (+1/0) at 0.53 eV.", "At a charge of +1, it has 2 S at 2.49 Å and 2 Se at 2.57 Å, where Sn had 2 S at 2.46 Å and 2 Se at 2.55 Å. At a charge of 0, with one unpaired electron and 75% of the atoms' spin on two S, two Se and one Sb, it has 2 S at 2.56 Å and 2 Se at 2.63 Å, where Sn had 2 S at 2.46 Å and 2 Se at 2.55 Å.", "Not every starting structure settled in the search for a distortion that traps an electron at a charge of +1, so a lower state at a charge of 0 may have been missed.", "The remaining notes are on the crystal's structure and ground state.", "The ground state's band edges weren't searched for again with spin–orbit coupling, so its gap with that may be too wide."]}, "run_times": {"this_property": ["Our DFT code, r²SCAN single point (24 atoms, 24 k-points): 33 s on 4 vCPUs (AMD EPYC).", "Our DFT code, HSE06 single point with band energies, 2 runs (24 atoms, 48 k-points): 6.8 min (bands at 1 k-point) and 8.6 min (bands at 5 k-points) on 32 vCPUs (AMD EPYC).", "Our DFT code, HSE06 single point (24 atoms, 48 k-points): 6.0 min on 32 vCPUs (AMD EPYC).", "Our DFT code, r²SCAN single point with band energies (24 atoms, 48 k-points, bands at 4 k-points): 16 s on 16 vCPUs (AMD EPYC).", "Our DFT code, r²SCAN DFPT permittivity and Born charges with their ground state (24 atoms, 18 k-points): 13 min on 16 vCPUs (AMD EPYC).", "Our DFT code, r²SCAN DFPT Γ-point phonons with their ground state (24 atoms, 18 k-points): 2.9 h on 16 vCPUs (AMD EPYC).", "pydefect, finite-size charge corrections, 14 runs: 2 to 4 s each on 4 vCPUs, summing to 45 s.", "Our DFT code, HSE06 single point of the perfect supercell for the step to the valence-band top (96 atoms, 1 k-point): 2.0 min on 16 vCPUs (Intel Xeon).", "Our DFT code, HSE06 single point with band edges for the step to the valence-band top (24 atoms, 50 k-points): 4.0 min on 16 vCPUs (Intel Xeon).", "Its runs, timed or not, include those on the perfect crystal, and the semilocal search for the defect's structures."]}}